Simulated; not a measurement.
{"formula": "YbAuIn", "space_group": "P-62m", "property": "optical response and colour of a metal", "method": {"name": "r²SCAN", "program": "dft", "known_error": "In our tests on 21 metals, its reflectance near 633 nm missed the measured one by 4 percentage points in the median, but by 19 to 28 in copper, TiN and AuAl₂, and in an earlier test by 38 in VN."}, "notes": ["The spectrum is that of independent particles, without local fields or spin–orbit coupling. The free electrons' damping isn't calculated, but taken as 0.1 eV. The transitions between bands are smeared by 0.1 eV, and their lifetimes, which would smooth peaks and dips, are left out.", "A reflectance is a flat surface's at normal incidence, and the colour is that of its mirror reflection in daylight. They and ε are means over polarisations. The film is free-standing and has that mean ε, and the sunlight is AM1.5G. The sphere is far smaller than the wavelength, and a value for a range is a mean over photon energy. The dip is the lowest clear local minimum from 390 to 750 nm, and its place is only rough.", "r²SCAN puts the filled d bands of Au too high, so any transitions from them begin too low, in a true metal by some tenths of an eV. Correlation, which makes the electrons of a narrow f band heavier, is left out, so the real plasma energies are probably lower. r²SCAN misplaces the f levels of Yb, so the transitions from or to them are unreliable.", "The lowest plasmon is taken as the first energy at which ε₁ rises through zero with an ε₂ under 2, or under 5 if that zero is sharp. The strongest peak of energy loss can lie far higher. Over 8 eV ε₁ often grazes zero, so the plasmon can be many eV wide, and another zero could have counted. Its energy hasn't been tested against measurement.", "The remaining notes are on the crystal's structure and ground state.", "r²SCAN binds trivalent Yb too weakly, by about 0.6 eV for each Yb atom beyond its usual error, and divalent YbCl₂ by 0.4, in our tests against measurement. It also puts Yb's filled 4f levels too high, which narrows the gap of a compound of divalent Yb or closes it."], "caution": "The crystal's structure or ground state is in some doubt; see the notes after the results.", "structure": {"cell": {"a": 7.733, "c": 3.998}, "sites": [["Yb", "3f", 0.4061, 0, 0], ["Au", "1a", 0, 0, 0], ["Au", "2d", "1/3", "2/3", 0.5], ["In", "3g", 0.7397, 0, 0.5]], "relaxed_in": "r²SCAN", "starting_structure": "a measured one from the Crystallography Open Database"}, "values": {"unscreened_plasma_energy_of_free_electrons_eV": 3.59, "least_unscreened_plasma_energy_over_polarisations_eV": 3.14, "polarisation_of_plasmon_and_onset": "along c", "lowest_plasmon_eV": 12.31, "interband_onset_eV": null, "reflectance_percent": {"450 nm": 56, "550 nm": 60, "633 nm": 63, "650 nm": 62}, "permittivity_at_633_nm": {"ε1": -6.8, "ε2": 20}, "dip_in_reflectance": {"wavelength_nm": 420, "reflectance_percent": 47}, "interband_ε2": {"0.5 eV": 78, "0.75 eV": 56, "1 eV": 28, "1.25 eV": 25, "1.5 eV": 24, "2 eV": 18, "3 eV": 9.7, "5 eV": 4.7}, "plasmonic_quality_−ε1/ε2_at_633_nm": 0.35, "colour_CIELAB": {"L*": 82, "a*": -1, "b*": 4, "C*": 4}, "sunlight_absorbed_by_an_opaque_piece_percent": 37, "daylight_through_a_10_nm_film_percent": 25, "width_of_hyperbolic_range_eV": 0.0, "absorption_of_a_small_sphere_in_water_um2_per_um3": {"400 to 700 nm": 20, "700 to 1350 nm": 5.5}, "mean_interband_ε2_from_800_to_2500_nm": 41}, "ground_state": {"method": "r²SCAN", "program": "dft", "energy_above_hull_meV_per_atom": 0, "magnetic_order": "none"}, "notes_on_the_results": {"notes": ["The free electrons' plasma energy is 3.59 eV (3.1 across c and 4.3 along c). The plasmon is given for light polarised along c, where the crystal conducts best. That polarisation's ε₁ first rises through zero at 7.95 eV, but with an ε₂ of 2.5 that is too damped to count as a plasmon. With such a loss a zero counts only if its width is under a fifth of its energy, and this one's width is 3.22 eV. The lowest zero that is sharp, or has little loss, is the plasmon at 12.31 eV.", "For light polarised along c, the ε₂ of the transitions between bands is already over 1 at 0.3 eV, the lowest energy that is looked at, so no onset is given. A clear window, in which it stays under 1 just above the plasmon, is looked for only where the plasmon lies under 5 eV.", "At 633 nm, by axis, ε is −3.5 + 22i across c and −13 + 14i along c. Depending on the polarisation, it reflects 59% across c and 71% along c, a contrast of 13 points by the unrounded values.", "The absorption of a small sphere of it in water has no strong, clear peak between 0.5 and 5 eV, but rises to 102 μm² per μm³ by 5 eV. The sphere's plasmon needs ε₁ near −3.5 and a small ε₂.", "The remaining notes are on the crystal's structure and ground state.", "Learned potentials relaxed some other structures of this formula and put them higher, and DFT didn't calculate them, so one may still be lower.", "Spin–orbit coupling takes the ground state's density of states at the Fermi level from 0.95 to 1.69 per eV per atom. So large a change may come from a sharp peak, and is then unreliable."]}, "run_times": {"this_property": ["r²SCAN single point with independent-particle optics (9 atoms, 396 k-points, 74 empty bands): 35 min on 4 vCPUs (AMD EPYC)."]}}